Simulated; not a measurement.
{"material": "Pnma GeSe(100) on P2₁/c La₂SiO₅(100)", "family": "junctions of semiconductors and insulators", "design": {"substrate": "La2SiO5", "film": "GeSe", "fit": 1}, "method": "One abrupt interface between two stoichiometric slabs in vacuum, at 0 K, with the film strained to the substrate. Indices are on the axes of each space group's standard setting. Each crystal was relaxed beforehand in r²SCAN+rVV10 in VASP. The learned potential PET-MAD ranked its faces and endings, and with D3 chose the arrangement, and but for magnetic metals and some other magnets set the film's thinning and inner displacements and each slab's far face, which DFT holds as they are. r²SCAN+rVV10 in our DFT code (PAW, 480 eV, dipole correction) relaxed up to 6 Å on each side of the interface, and the same atoms of each slab alone, for up to three pairs of endings. The values are those of the pair with the highest work of separation less the cost of its two cuts, which is the potential's less what the bare slabs gain in DFT. Band edges are those of the unstrained bulk crystals in HSE06, plus any spin–orbit shift from r²SCAN in VASP, lined up by the atoms' potentials in each slab's middle, and followed to the interface along any field there.", "check_against_measurements": {"summary": "The valence offsets were compared with published measurements on 103 pairs, whatever face was measured, and the conduction offsets on 40, many of them derived from measured gaps. They were 0.91 and 0.93 eV off (root mean square). Half of the valence offsets were within 0.38 eV, but 19 missed by over 1 eV, and the worst by 3.9 eV. Sorted afterwards, those with a face that is said to be made neutral by a partly filled plane, or with a warning of a field, did no better than predicting no change, and those with a gap of over 6 eV were about 1.2 eV off. The work and the dipole are unchecked. About a fifth of the library was added after this comparison: most of its magnets, ordered alloys and semimetals, every crystal of over 24 atoms, and those with Pr, Nd or a noble gas.", "properties": {"valence offset": {"bar": "missed, with a mean error in a change of 0.92 eV, against a bar of 0.35 and 1.76 for predicting no change", "least_change_taken_as_resolved": "0.95 eV"}, "conduction offset": {"bar": "missed, with a mean error in a change of 0.70 eV, against a bar of 0.35 and 1.42 for predicting no change", "least_change_taken_as_resolved": "0.95 eV"}}}, "warnings": ["Only those faces of La₂SiO₅ that have small cells were tried, so it may have one of lower energy.", "Nothing tests how far the two crystals would react in time, or whether this interface could be grown. Other faces, endings or oxygen contents can give very different values."], "caution": "Some of these results are doubtful; see the notes after them.", "substrate": {"formula": "La2SiO5", "space_group": "P2_1/c", "lattice_lengths_A": [9.279, 7.502, 7.012], "face": "(100)", "cells_in_the_ending": 1, "outer_planes_before_relaxing": "La₂O₂, O₂ at 0.4 Å, Si₂O₂ at 1.0 Å, O₄ at 2.6 Å", "on_the_relaxed_bare_face": "each element's outermost atom lies at a depth of 0.0 Å for O, 0.1 Å for La and 0.6 Å for Si", "hse06_gap_eV": 6.24, "r2scan_rvv10_gap_without_spin_orbit_coupling_eV": 5.07, "spin_orbit_coupling_included": true, "bare_ionisation_energy_eV": 6.05, "bare_electron_affinity_eV": -0.2}, "film": {"formula": "GeSe", "space_group": "Pnma", "lattice_lengths_A": [10.904, 3.785, 4.571], "face": "(100)", "cells_in_the_ending": 1, "outer_planes_before_relaxing": "GeSe, GeSe at 2.6 Å", "on_the_relaxed_bare_face": "each element's outermost atom lies at a depth of 0.0 Å for Ge and 0.2 Å for Se", "note": "The lattice lengths are the unstrained crystal's, and the bare levels the strained film's.", "hse06_gap_eV": 1.33, "r2scan_rvv10_gap_without_spin_orbit_coupling_eV": 1.04, "spin_orbit_coupling_included": true, "bare_ionisation_energy_eV": 4.99, "bare_electron_affinity_eV": 3.66}, "fit": "6 cells of GeSe(100) on 2 of La₂SiO₅(100), with [010] along [010], in 105.2 Å² and 312 atoms; the film is strained by +2.3% and −0.9% in the plane and −0.3% along its normal", "values": {"valence_offset_eV": 2.76, "conduction_offset_eV": -2.15, "work_of_separation_J_per_m2": 0.65, "shortest_distance_across_A": 1.92, "interface_dipole_eV": 1.71, "alignment": "straddling (type I), with the lower conduction edge in GeSe and the higher valence edge in GeSe"}, "standard_errors": {}, "definitions": {"valence_offset_eV": "The film's valence edge less the substrate's.", "conduction_offset_eV": "The film's conduction edge less the substrate's.", "work_of_separation_J_per_m2": "The energy to part the interface into two relaxed slabs, with the film still strained.", "shortest_distance_across_A": "The shortest distance between an atom of the substrate and one of the film.", "interface_dipole_eV": "How far joining raises the film's levels against the substrate's, from where a common vacuum level puts them."}, "search": ["the learned potential PET-MAD, with D3's dispersion, relaxed 32 placings, and has a work of separation of 0.65 J/m² for this one", "La₂SiO₅ ends, before relaxing and in one cell of its face, in La₂O₂, O₂ at 0.4 Å, Si₂O₂ at 1.0 Å, O₄ at 2.6 Å", "GeSe ends, before relaxing and in one cell of its face, in GeSe, GeSe at 2.6 Å"], "other_endings": [], "bonding": "shortest distance across 1.92 Å (Ge–O, the film's atom first); contacts within 1.17 times their covalent radii and 0.7 Å of both atoms' shortest: Ge–O 1.9 per nm² at 1.92–1.94 Å, Se–La 3.8 per nm² at 3.18–3.65 Å, Ge–La 3.8 per nm² at 3.25–3.58 Å", "structure": {"cell_A": [[0.0, 7.502, 0.0], [-14.023, 0.0, 0.0], [0.0, 0.0, 64.8]], "symbols": "O O La La O O Si Si O O O O O O La La La La O O O O O O Si Si O O La La O O O O La La O O Si Si O O O O O O La La La La O O O O O O Si Si O O La La O O O O La La O O Si Si O O O O O O La La La La O O O O O O Si Si O O La La O O O O La La O O Si Si O O O O O O La La La La O O O O O O Si Si O O La La O O O O La La O O Si Si O O O O O O La La La La O O O O O O Si Si O O La La O O O O La La O O Si Si O O O O O O La La La La O O O O O O Si Si O O La La O O Ge Se Se Ge Ge Se Se Ge Ge Se Se Ge Ge Se Se Ge Ge Se Se Ge Ge Se Se Ge Ge Se Se Ge Ge Se Se Ge Ge Se Se Ge Ge Se Se Ge Ge Se Se Ge Ge Se Se Ge Ge Se Se Ge Ge Se Se Ge Ge Se Se Ge Ge Se Se Ge Ge Se Se Ge Ge Se Se Ge Ge Se Se Ge Ge Se Se Ge Ge Se Se Ge Ge Se Se Ge Ge Se Se Ge Ge Se Se Ge Ge Se Se Ge Ge Se Se Ge Ge Se Se Ge Ge Se Se Ge Ge Se Se Ge Ge Se Se Ge", "substrate_atoms": 192, "positions_from_the_learned_potential_A": [[-3.82, 2.06, 6.64], [-0.32, 1.68, 6.65], [-3.93, 4.42, 6.62], [-0.43, 6.83, 6.62], [-1.63, 4.18, 6.6], [-5.14, 7.06, 6.6], [-4.02, 0.57, 7.23], [-0.51, 3.17, 7.23], [-6.2, 4.18, 7.27], [-2.7, 7.07, 7.27], [-4.26, 0.82, 8.87], [-0.76, 2.93, 8.88], [-3.88, 4.63, 8.87], [-0.37, 6.61, 8.87], [-6.22, 4.69, 9.75], [-2.71, 6.56, 9.75], [-2.99, 2.74, 10.0], [-6.49, 1.01, 10.0], [-5.26, 2.82, 10.88], [-1.75, 0.93, 10.88], [-4.99, 6.49, 10.95], [-1.49, 4.76, 10.95], [-2.89, 3.22, 12.46], [-6.4, 0.53, 12.46], [-5.18, 6.92, 12.51], [-1.68, 4.34, 12.51], [-0.41, 3.47, 13.09], [-3.92, 0.28, 13.09], [-5.09, 2.6, 13.31], [-1.58, 1.15, 13.31], [-5.42, 5.65, 13.47], [-1.92, 5.61, 13.47], [-6.73, 1.86, 15.1], [-3.22, 1.89, 15.1], [-0.05, 4.91, 15.26], [-3.55, 6.35, 15.26], [-4.72, 4.03, 15.48], [-1.22, 7.22, 15.48], [-6.96, 0.58, 16.05], [-3.46, 3.17, 16.05], [-2.25, 4.28, 16.11], [-5.75, 6.97, 16.11], [-0.15, 0.99, 17.63], [-3.66, 2.76, 17.63], [-6.9, 4.7, 17.69], [-3.39, 6.55, 17.69], [-2.15, 4.69, 18.58], [-5.66, 6.57, 18.58], [-5.95, 2.82, 18.78], [-2.44, 0.94, 18.78], [-1.2, 2.8, 19.68], [-4.71, 0.95, 19.68], [-0.94, 6.51, 19.73], [-4.44, 4.74, 19.73], [-5.85, 3.22, 21.26], [-2.35, 0.53, 21.26], [-1.13, 6.92, 21.31], [-4.64, 4.34, 21.31], [-3.38, 3.47, 21.89], [-6.88, 0.28, 21.89], [-1.04, 2.6, 22.1], [-4.55, 1.15, 22.1], [-1.37, 5.65, 22.26], [-4.88, 5.61, 22.26], [-2.68, 1.86, 23.89], [-6.18, 1.89, 23.89], [-3.01, 4.91, 24.05], [-6.52, 6.35, 24.05], [-0.67, 4.03, 24.27], [-4.18, 7.22, 24.27], [-2.91, 0.58, 24.85], [-6.42, 3.17, 24.85], [-5.21, 4.28, 24.9], [-1.7, 6.97, 24.9], [-3.09, 1.04, 26.41], [-6.62, 2.74, 26.4], [-2.82, 4.69, 26.47], [-6.36, 6.57, 26.47], [-5.11, 4.75, 27.38], [-1.63, 6.56, 27.37], [-1.91, 2.83, 27.62], [-5.4, 0.97, 27.59], [-4.16, 2.85, 28.48], [-0.65, 0.94, 28.46], [-3.88, 6.68, 28.37], [-0.43, 4.75, 28.63], [-1.83, 3.19, 30.19], [-5.28, 0.48, 30.1], [-4.05, 6.88, 30.02], [-0.56, 4.25, 30.19], [-6.51, 3.28, 30.62], [-2.76, 0.17, 30.6], [-4.23, 3.07, 30.83], [-0.62, 0.99, 30.8], [-4.32, 5.37, 30.52], [-0.8, 5.55, 31.15], [-10.84, 2.06, 6.64], [-7.33, 1.68, 6.65], [-10.95, 4.42, 6.62], [-7.44, 6.83, 6.62], [-8.64, 4.18, 6.6], [-12.15, 7.06, 6.6], [-11.03, 0.57, 7.23], [-7.52, 3.17, 7.23], [-13.21, 4.18, 7.27], [-9.71, 7.07, 7.27], [-11.27, 0.82, 8.87], [-7.77, 2.93, 8.88], [-10.89, 4.63, 8.87], [-7.39, 6.61, 8.87], [-13.23, 4.69, 9.75], [-9.73, 6.56, 9.75], [-10.0, 2.74, 10.0], [-13.5, 1.01, 10.0], [-12.27, 2.82, 10.88], [-8.76, 0.93, 10.88], [-12.0, 6.49, 10.95], [-8.5, 4.76, 10.95], [-9.9, 3.22, 12.46], [-13.41, 0.53, 12.46], [-12.2, 6.92, 12.51], [-8.69, 4.34, 12.51], [-7.42, 3.47, 13.09], [-10.93, 0.28, 13.09], [-12.1, 2.6, 13.31], [-8.6, 1.15, 13.31], [-12.43, 5.65, 13.47], [-8.93, 5.61, 13.47], [-13.74, 1.86, 15.1], [-10.23, 1.89, 15.1], [-7.06, 4.91, 15.26], [-10.57, 6.35, 15.26], [-11.74, 4.03, 15.48], [-8.23, 7.22, 15.48], [-13.98, 0.58, 16.05], [-10.47, 3.17, 16.05], [-9.26, 4.28, 16.11], [-12.76, 6.97, 16.11], [-7.16, 0.99, 17.63], [-10.67, 2.76, 17.63], [-13.91, 4.7, 17.69], [-10.4, 6.55, 17.69], [-9.16, 4.69, 18.58], [-12.67, 6.57, 18.58], [-12.96, 2.82, 18.78], [-9.46, 0.94, 18.78], [-8.22, 2.8, 19.68], [-11.72, 0.95, 19.68], [-7.95, 6.51, 19.73], [-11.46, 4.74, 19.73], [-12.87, 3.22, 21.26], [-9.36, 0.53, 21.26], [-8.15, 6.92, 21.31], [-11.65, 4.34, 21.31], [-10.39, 3.47, 21.89], [-13.89, 0.28, 21.89], [-8.05, 2.6, 22.1], [-11.56, 1.15, 22.1], [-8.38, 5.65, 22.26], [-11.89, 5.61, 22.26], [-9.69, 1.86, 23.89], [-13.19, 1.89, 23.89], [-10.02, 4.91, 24.05], [-13.53, 6.35, 24.05], [-7.69, 4.03, 24.27], [-11.19, 7.22, 24.27], [-9.93, 0.58, 24.85], [-13.43, 3.17, 24.85], [-12.22, 4.28, 24.9], [-8.71, 6.97, 24.9], [-10.14, 0.97, 26.42], [-13.63, 2.76, 26.42], [-9.88, 4.69, 26.48], [-13.37, 6.54, 26.47], [-12.14, 4.7, 27.36], [-8.6, 6.5, 27.38], [-8.89, 2.79, 27.56], [-12.42, 0.91, 27.58], [-11.22, 2.79, 28.42], [-7.67, 0.9, 28.46], [-10.94, 6.5, 28.59], [-7.35, 4.58, 28.39], [-8.97, 3.42, 29.99], [-12.39, 0.48, 30.15], [-11.07, 6.99, 30.16], [-7.6, 4.33, 30.03], [-13.34, 3.29, 30.58], [-9.9, 0.56, 30.52], [-11.06, 2.8, 30.73], [-7.56, 0.63, 30.79], [-11.19, 5.66, 31.11], [-7.74, 5.83, 30.6], [-9.65, 7.45, 58.2], [-7.93, 5.57, 57.97], [-10.25, 7.45, 55.74], [-11.97, 5.57, 55.5], [-8.43, 7.45, 52.72], [-10.13, 5.57, 52.44], [-12.47, 7.44, 50.23], [-10.76, 5.57, 49.95], [-9.62, 7.43, 47.28], [-7.91, 5.56, 47.0], [-10.25, 7.44, 44.79], [-11.96, 5.56, 44.51], [-8.43, 7.45, 41.85], [-10.13, 5.57, 41.57], [-12.47, 7.44, 39.36], [-10.76, 5.57, 39.08], [-9.64, 7.42, 36.24], [-7.86, 5.58, 36.12], [-10.08, 7.49, 33.72], [-11.8, 5.69, 32.97], [-4.97, 7.45, 58.2], [-3.25, 5.57, 57.97], [-5.58, 7.45, 55.74], [-7.3, 5.57, 55.5], [-3.75, 7.45, 52.72], [-5.46, 5.57, 52.44], [-7.79, 7.44, 50.23], [-6.09, 5.57, 49.95], [-4.94, 7.43, 47.28], [-3.24, 5.56, 47.0], [-5.58, 7.44, 44.79], [-7.28, 5.56, 44.51], [-3.75, 7.45, 41.85], [-5.46, 5.57, 41.57], [-7.79, 7.44, 39.36], [-6.09, 5.57, 39.08], [-4.76, 7.38, 36.32], [-3.12, 5.57, 35.94], [-5.54, 7.49, 33.78], [-7.27, 5.57, 33.65], [-0.3, 7.45, 58.2], [-12.6, 5.57, 57.97], [-0.9, 7.45, 55.74], [-2.62, 5.57, 55.5], [-13.1, 7.45, 52.72], [-0.79, 5.57, 52.44], [-3.12, 7.44, 50.23], [-1.41, 5.57, 49.95], [-0.27, 7.43, 47.28], [-12.59, 5.56, 47.0], [-0.9, 7.44, 44.79], [-2.61, 5.56, 44.51], [-13.1, 7.45, 41.85], [-0.79, 5.57, 41.57], [-3.12, 7.44, 39.36], [-1.41, 5.57, 39.08], [-0.1, 7.34, 36.46], [-12.5, 5.55, 36.08], [-0.82, 7.45, 33.8], [-2.02, 5.49, 32.65], [-9.65, 3.7, 58.2], [-7.93, 1.82, 57.97], [-10.25, 3.7, 55.74], [-11.97, 1.82, 55.5], [-8.43, 3.7, 52.72], [-10.13, 1.82, 52.44], [-12.47, 3.69, 50.23], [-10.76, 1.82, 49.95], [-9.62, 3.68, 47.28], [-7.91, 1.81, 47.0], [-10.25, 3.69, 44.79], [-11.96, 1.81, 44.51], [-8.43, 3.7, 41.85], [-10.13, 1.82, 41.57], [-12.47, 3.69, 39.36], [-10.76, 1.82, 39.08], [-9.61, 3.75, 36.27], [-7.91, 1.84, 36.12], [-10.22, 3.73, 33.69], [-11.94, 1.78, 33.72], [-4.97, 3.7, 58.2], [-3.25, 1.82, 57.97], [-5.58, 3.7, 55.74], [-7.3, 1.82, 55.5], [-3.75, 3.7, 52.72], [-5.46, 1.82, 52.44], [-7.79, 3.69, 50.23], [-6.09, 1.82, 49.95], [-4.94, 3.68, 47.28], [-3.24, 1.81, 47.0], [-5.58, 3.69, 44.79], [-7.28, 1.81, 44.51], [-3.75, 3.7, 41.85], [-5.46, 1.82, 41.57], [-7.79, 3.69, 39.36], [-6.09, 1.82, 39.08], [-4.73, 3.78, 36.44], [-3.09, 1.82, 36.08], [-5.5, 3.72, 33.92], [-7.21, 1.91, 33.76], [-0.3, 3.7, 58.2], [-12.6, 1.82, 57.97], [-0.9, 3.7, 55.74], [-2.62, 1.82, 55.5], [-13.1, 3.7, 52.72], [-0.79, 1.82, 52.44], [-3.12, 3.69, 50.23], [-1.41, 1.82, 49.95], [-0.27, 3.68, 47.28], [-12.59, 1.81, 47.0], [-0.9, 3.69, 44.79], [-2.61, 1.81, 44.51], [-13.1, 3.7, 41.85], [-0.79, 1.82, 41.57], [-3.12, 3.69, 39.36], [-1.41, 1.82, 39.08], [-0.16, 3.74, 36.3], [-12.44, 1.8, 36.11], [-0.64, 3.57, 33.76], [-2.5, 1.85, 33.7]], "relaxed_positions_A": [[-3.82, 2.06, 6.64], [-0.32, 1.68, 6.65], [-3.93, 4.42, 6.62], [-0.43, 6.83, 6.62], [-1.63, 4.18, 6.6], [-5.14, 7.06, 6.6], [-4.02, 0.57, 7.23], [-0.51, 3.17, 7.23], [-6.2, 4.18, 7.27], [-2.7, 7.07, 7.27], [-4.26, 0.82, 8.87], [-0.76, 2.93, 8.88], [-3.88, 4.63, 8.87], [-0.37, 6.61, 8.87], [-6.22, 4.69, 9.75], [-2.71, 6.56, 9.75], [-2.99, 2.74, 10.0], [-6.49, 1.01, 10.0], [-5.26, 2.82, 10.88], [-1.75, 0.93, 10.88], [-4.99, 6.49, 10.95], [-1.49, 4.76, 10.95], [-2.89, 3.22, 12.46], [-6.4, 0.53, 12.46], [-5.18, 6.92, 12.51], [-1.68, 4.34, 12.51], [-0.41, 3.47, 13.09], [-3.92, 0.28, 13.09], [-5.09, 2.6, 13.31], [-1.58, 1.15, 13.31], [-5.42, 5.65, 13.47], [-1.92, 5.61, 13.47], [-6.73, 1.86, 15.1], [-3.22, 1.89, 15.1], [-0.05, 4.91, 15.26], [-3.55, 6.35, 15.26], [-4.72, 4.03, 15.48], [-1.22, 7.22, 15.48], [-6.96, 0.58, 16.05], [-3.46, 3.17, 16.05], [-2.25, 4.28, 16.11], [-5.75, 6.97, 16.11], [-0.15, 0.99, 17.63], [-3.66, 2.76, 17.63], [-6.9, 4.7, 17.69], [-3.39, 6.55, 17.69], [-2.15, 4.69, 18.58], [-5.66, 6.57, 18.58], [-5.95, 2.82, 18.78], [-2.44, 0.94, 18.78], [-1.2, 2.8, 19.68], [-4.71, 0.95, 19.68], [-0.94, 6.51, 19.73], [-4.44, 4.74, 19.73], [-5.85, 3.22, 21.26], [-2.35, 0.53, 21.26], [-1.13, 6.92, 21.31], [-4.64, 4.34, 21.31], [-3.38, 3.47, 21.89], [-6.88, 0.28, 21.89], [-1.04, 2.6, 22.1], [-4.55, 1.15, 22.1], [-1.37, 5.65, 22.26], [-4.88, 5.61, 22.26], [-2.68, 1.86, 23.89], [-6.18, 1.89, 23.89], [-3.01, 4.91, 24.05], [-6.52, 6.35, 24.05], [-0.67, 4.03, 24.27], [-4.18, 7.22, 24.27], [-2.91, 0.58, 24.85], [-6.42, 3.17, 24.85], [-5.21, 4.28, 24.9], [-1.7, 6.97, 24.9], [-3.09, 1.04, 26.41], [-6.62, 2.74, 26.41], [-2.82, 4.68, 26.49], [-6.36, 6.58, 26.49], [-5.1, 4.75, 27.38], [-1.63, 6.56, 27.36], [-1.91, 2.83, 27.63], [-5.39, 0.97, 27.6], [-4.16, 2.85, 28.49], [-0.66, 0.94, 28.48], [-3.88, 6.68, 28.39], [-0.43, 4.76, 28.64], [-1.83, 3.19, 30.22], [-5.26, 0.49, 30.12], [-4.05, 6.86, 30.05], [-0.56, 4.26, 30.21], [-6.52, 3.27, 30.65], [-2.75, 0.14, 30.65], [-4.23, 3.05, 30.83], [-0.61, 0.99, 30.81], [-4.34, 5.36, 30.54], [-0.79, 5.55, 31.18], [-10.84, 2.06, 6.64], [-7.33, 1.68, 6.65], [-10.95, 4.42, 6.62], [-7.44, 6.83, 6.62], [-8.64, 4.18, 6.6], [-12.15, 7.06, 6.6], [-11.03, 0.57, 7.23], [-7.52, 3.17, 7.23], [-13.21, 4.18, 7.27], [-9.71, 7.07, 7.27], [-11.27, 0.82, 8.87], [-7.77, 2.93, 8.88], [-10.89, 4.63, 8.87], [-7.39, 6.61, 8.87], [-13.23, 4.69, 9.75], [-9.73, 6.56, 9.75], [-10.0, 2.74, 10.0], [-13.5, 1.01, 10.0], [-12.27, 2.82, 10.88], [-8.76, 0.93, 10.88], [-12.0, 6.49, 10.95], [-8.5, 4.76, 10.95], [-9.9, 3.22, 12.46], [-13.41, 0.53, 12.46], [-12.2, 6.92, 12.51], [-8.69, 4.34, 12.51], [-7.42, 3.47, 13.09], [-10.93, 0.28, 13.09], [-12.1, 2.6, 13.31], [-8.6, 1.15, 13.31], [-12.43, 5.65, 13.47], [-8.93, 5.61, 13.47], [-13.74, 1.86, 15.1], [-10.23, 1.89, 15.1], [-7.06, 4.91, 15.26], [-10.57, 6.35, 15.26], [-11.74, 4.03, 15.48], [-8.23, 7.22, 15.48], [-13.98, 0.58, 16.05], [-10.47, 3.17, 16.05], [-9.26, 4.28, 16.11], [-12.76, 6.97, 16.11], [-7.16, 0.99, 17.63], [-10.67, 2.76, 17.63], [-13.91, 4.7, 17.69], [-10.4, 6.55, 17.69], [-9.16, 4.69, 18.58], [-12.67, 6.57, 18.58], [-12.96, 2.82, 18.78], [-9.46, 0.94, 18.78], [-8.22, 2.8, 19.68], [-11.72, 0.95, 19.68], [-7.95, 6.51, 19.73], [-11.46, 4.74, 19.73], [-12.87, 3.22, 21.26], [-9.36, 0.53, 21.26], [-8.15, 6.92, 21.31], [-11.65, 4.34, 21.31], [-10.39, 3.47, 21.89], [-13.89, 0.28, 21.89], [-8.05, 2.6, 22.1], [-11.56, 1.15, 22.1], [-8.38, 5.65, 22.26], [-11.89, 5.61, 22.26], [-9.69, 1.86, 23.89], [-13.19, 1.89, 23.89], [-10.02, 4.91, 24.05], [-13.53, 6.35, 24.05], [-7.69, 4.03, 24.27], [-11.19, 7.22, 24.27], [-9.93, 0.58, 24.85], [-13.43, 3.17, 24.85], [-12.22, 4.28, 24.9], [-8.71, 6.97, 24.9], [-10.13, 0.97, 26.43], [-13.63, 2.76, 26.43], [-9.88, 4.69, 26.49], [-13.36, 6.55, 26.49], [-12.14, 4.7, 27.36], [-8.6, 6.51, 27.38], [-8.89, 2.8, 27.58], [-12.42, 0.91, 27.6], [-11.22, 2.8, 28.42], [-7.67, 0.9, 28.47], [-10.93, 6.48, 28.62], [-7.34, 4.59, 28.42], [-8.97, 3.43, 30.01], [-12.4, 0.47, 30.16], [-11.07, 6.99, 30.18], [-7.59, 4.34, 30.06], [-13.34, 3.3, 30.6], [-9.91, 0.56, 30.56], [-11.06, 2.8, 30.73], [-7.56, 0.66, 30.79], [-11.21, 5.68, 31.15], [-7.72, 5.83, 30.66], [-9.64, 7.45, 58.17], [-7.92, 5.58, 57.94], [-10.25, 7.46, 55.71], [-11.96, 5.58, 55.48], [-8.42, 7.45, 52.69], [-10.13, 5.57, 52.41], [-12.46, 7.45, 50.2], [-10.75, 5.58, 49.92], [-9.61, 7.44, 47.25], [-7.9, 5.57, 46.97], [-10.24, 7.45, 44.77], [-11.95, 5.56, 44.48], [-8.42, 7.45, 41.82], [-10.13, 5.57, 41.54], [-12.46, 7.45, 39.33], [-10.75, 5.58, 39.05], [-9.61, 7.39, 36.28], [-7.84, 5.56, 36.13], [-10.05, 7.47, 33.78], [-11.81, 5.7, 33.0], [-4.97, 7.45, 58.17], [-3.25, 5.58, 57.94], [-5.57, 7.46, 55.71], [-7.29, 5.58, 55.48], [-3.75, 7.45, 52.69], [-5.45, 5.57, 52.41], [-7.79, 7.45, 50.2], [-6.08, 5.58, 49.92], [-4.94, 7.44, 47.25], [-3.23, 5.57, 46.97], [-5.57, 7.45, 44.77], [-7.27, 5.56, 44.48], [-3.75, 7.45, 41.82], [-5.45, 5.57, 41.54], [-7.79, 7.45, 39.33], [-6.08, 5.58, 39.05], [-4.79, 7.36, 36.31], [-3.13, 5.58, 35.96], [-5.56, 7.48, 33.77], [-7.27, 5.55, 33.63], [-0.29, 7.45, 58.17], [-12.6, 5.58, 57.94], [-0.9, 7.46, 55.71], [-2.61, 5.58, 55.48], [-13.1, 7.45, 52.69], [-0.78, 5.57, 52.41], [-3.11, 7.45, 50.2], [-1.4, 5.58, 49.92], [-0.26, 7.44, 47.25], [-12.58, 5.57, 46.97], [-0.9, 7.45, 44.77], [-2.6, 5.56, 44.48], [-13.1, 7.45, 41.82], [-0.78, 5.57, 41.54], [-3.11, 7.45, 39.33], [-1.4, 5.58, 39.05], [-0.13, 7.33, 36.43], [-12.5, 5.56, 36.1], [-0.84, 7.47, 33.81], [-2.02, 5.5, 32.65], [-9.64, 3.7, 58.17], [-7.92, 1.83, 57.94], [-10.25, 3.7, 55.71], [-11.96, 1.83, 55.48], [-8.42, 3.7, 52.69], [-10.13, 1.82, 52.41], [-12.46, 3.7, 50.2], [-10.75, 1.83, 49.92], [-9.61, 3.69, 47.25], [-7.9, 1.82, 46.97], [-10.24, 3.69, 44.77], [-11.95, 1.81, 44.48], [-8.42, 3.7, 41.82], [-10.13, 1.82, 41.54], [-12.46, 3.7, 39.33], [-10.75, 1.83, 39.05], [-9.62, 3.75, 36.27], [-7.9, 1.84, 36.13], [-10.23, 3.7, 33.7], [-11.89, 1.73, 33.73], [-4.97, 3.7, 58.17], [-3.25, 1.83, 57.94], [-5.57, 3.7, 55.71], [-7.29, 1.83, 55.48], [-3.75, 3.7, 52.69], [-5.45, 1.82, 52.41], [-7.79, 3.7, 50.2], [-6.08, 1.83, 49.92], [-4.94, 3.69, 47.25], [-3.23, 1.82, 46.97], [-5.57, 3.69, 44.77], [-7.27, 1.81, 44.48], [-3.75, 3.7, 41.82], [-5.45, 1.82, 41.54], [-7.79, 3.7, 39.33], [-6.08, 1.83, 39.05], [-4.75, 3.78, 36.44], [-3.11, 1.81, 36.1], [-5.49, 3.72, 33.92], [-7.22, 1.92, 33.76], [-0.29, 3.7, 58.17], [-12.6, 1.83, 57.94], [-0.9, 3.7, 55.71], [-2.61, 1.83, 55.48], [-13.1, 3.7, 52.69], [-0.78, 1.82, 52.41], [-3.11, 3.7, 50.2], [-1.4, 1.83, 49.92], [-0.26, 3.69, 47.25], [-12.58, 1.82, 46.97], [-0.9, 3.69, 44.77], [-2.6, 1.81, 44.48], [-13.1, 3.7, 41.82], [-0.78, 1.82, 41.54], [-3.11, 3.7, 39.33], [-1.4, 1.83, 39.05], [-0.15, 3.74, 36.32], [-12.44, 1.78, 36.12], [-0.64, 3.57, 33.8], [-2.5, 1.88, 33.71]], "largest_force_eV_per_A": 0.011}, "notes_on_the_results": {"warnings": ["The calculated cell of GeSe differs in shape from its measured one by over 5%, so the fit and the strains may not be the real crystal's."]}, "run_times": ["structure search with the learned potential PET-MAD and D3 (312 atoms): 843 s on 16 vCPUs (AMD EPYC).", "r²SCAN+rVV10 potentials and edges of a bulk crystal in our DFT code, 2 runs (8 to 32 atoms): 7 to 19 s each on 16 vCPUs (AMD EPYC, Intel Xeon).", "HSE06 band edges of a bulk crystal in our DFT code (32 atoms): 12 s on 60 vCPUs (AMD EPYC).", "HSE06 band edges of a bulk crystal in our DFT code (8 atoms): 10 s on 16 vCPUs (AMD EPYC).", "r²SCAN+rVV10 relaxation of a slab in our DFT code, 3 runs (120 to 312 atoms): 210 to 2,548 s each on 16 vCPUs (AMD EPYC).", "r²SCAN+rVV10 single point of a slab in our DFT code (312 atoms): 531 s on 60 vCPUs (Intel Xeon).", "r²SCAN+rVV10 single point of a slab in our DFT code, 2 runs (120 to 192 atoms): 194 to 286 s each on 16 vCPUs (Intel Xeon)."]}